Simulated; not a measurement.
{"formula": "BaHf(BO3)2", "space_group": "R-3c", "property": "point defect", "of": {"defect": "Al on Hf's site"}, "method": {"name": "r²SCAN supercell at one k-point, searched from several starting structures in PBEsol, relaxed in VASP, given its energies by single points in our DFT code, corrected for its size, and set against HSE06's band edges", "program": "VASP 6.6.1 for the supercells' structures, with our DFT code for their energies, our DFT code for the band edges and the permittivity, and pydefect 0.10.1 for the correction", "known_error": "Twenty-four acceptors' levels were 0.26 eV from measured ones on average, and mostly too deep, and localised holes were up to 0.8 eV too deep; formation energies were 0.5 eV off for Schottky and Frenkel pairs, nearly all in halides, and a like calculation of neutral oxygen vacancies was 0.8 eV off. All those tests but the oxygen vacancies' had VASP's energies for the supercells, and not our DFT code's. The cells weren't relaxed again in our DFT code, which would usually change the energies only slightly. A capture's relaxation and emission peak are more sensitive to that."}, "notes": ["Charges from +1 to −1 were calculated, in a supercell of 80 atoms whose images lie 10.3 Å apart. There, at one mean-value k-point, away from Γ, VASP relaxed eight defect structures with PBEsol, and then, with r²SCAN, the best at each charge that the defect held. A relaxation stops, often at its first step in the second functional, once it is predicted to gain under 4 meV more in the first or 8 meV in the second, and that gain is counted. One that runs out of steps may have up to 50 meV left. The size correction (after Kumagai and Oba) uses a static permittivity of 11.3 to 12.9 by axis.", "The remaining notes are on the crystal's structure and ground state.", "The gap in r²SCAN is typically 20 to 30% too narrow, by our tests."], "caution": "Some of these results are doubtful; see the notes after them.", "values": {"host_band_gap_eV": 6.59, "stable_charges": [0, -1], "further_charges_may_be_stable": true, "transition_levels": [{"charges": "0/-1", "above_valence_band_eV": 1.51, "below_conduction_band_eV": 5.08, "kind": "hole localised at the defect"}], "formation_energy_with_fermi_level_at_valence_band_top_eV": {"0": 1.47, "-1": 2.99}, "formation_energy_with_fermi_level_in_mid_gap_eV": -0.31, "growth_for_these_energies": {"favours_the_defect": "most", "chemical_potentials_from_elements_at_0_K_eV": {"Al": -6.64, "Hf": -9.52}, "in_equilibrium_with": ["O₂ gas at 1000 K and 1 bar", "solid Ba₇Al₆₄O₁₀₃ from the Materials Project", "solid Ba₆Al₄(B₆O₁₃)(B₆O₁₄)(BO₃)₂", "solid Ba₈Al₁₀O₅(BO₃)₁₂ from the Materials Project"]}, "unpaired_electrons": {"0": 1, "-1": 0}, "capture_of_a_carrier": {"charge_before": 0, "captures": "electron", "zero_phonon_line_eV": 5.08, "relaxation_energy_eV": 1.33, "mean_phonon_energy_meV": 86, "huang_rhys_factor": null, "classical_barrier_to_nonradiative_capture_eV": 2.64, "emission_peak_if_radiative_eV": 3.75, "emission_width_at_300_K_eV": 0.83}}, "structure": {"cell": {"a": 5.155, "c": 33.952}, "sites": [["Ba", "6a", 0, 0, 0.25], ["Hf", "6b", 0, 0, 0], ["B", "12c", 0, 0, 0.1312], ["O", "36f", 0.0334, 0.4593, 0.2971]], "relaxed_in": "r²SCAN", "starting_structure": "a measured one from the Crystallography Open Database"}, "ground_state": {"method": "r²SCAN", "program": "our DFT code", "energy_above_hull_meV_per_atom": 0, "magnetic_order": "none"}, "notes_on_the_results": {"notes": ["Aligned by the mean electrostatic potential, HSE06's valence-band top lies 0.81 eV below r²SCAN's, and its conduction-band bottom 0.39 eV above r²SCAN's, whose gap is 5.40 eV with the supercell's settings. These values leave out spin–orbit coupling, which narrows the ground state's gap by 0.02 eV. Unless it is said below, a deep level stays put while those edges move, so its depth changes by that edge's shift.", "The formation energies and levels are from single points in our DFT code with r²SCAN, at the same k-point, on the structures that VASP relaxed: the perfect cell's and the defect's at charges of +1, 0 and −1, and also as the trapped hole distorts it. The elements' energies are our DFT code's too, as the chemical potentials are. The structures, the spins, the orbitals that decide which states count and the relaxation that follows a capture are VASP's. So are r²SCAN's own gap and band edges above, and the energy by which the perfect crystal traps a carrier, which therefore compares only roughly with the energies here.", "At the level (0/−1) the hole is localised on a single O (one with 1 Al, 1 B and 2 Ba neighbours). Its energy is taken from the orbital that it empties, in the distorted cell with that orbital filled, since r²SCAN would spread it out, and moves with the valence-band top from r²SCAN to HSE06. It isn't known whether the defect can turn positive, since no starting structure put a second hole into the first one's distortion.", "At a charge of −1, it has 6 O at 1.93 Å, where Hf had 6 O at 2.07 Å. At a charge of 0 the defect has the localised hole. 69% of its orbital is on one O, with 18% in all on two more O nearby. The first O's bond to B, of 1.36 Å, lengthens by 0.03 Å, its bond to Al, of 1.93 Å, lengthens by 0.16 Å, and its 2 bonds to Ba, of 2.78 to 3.18 Å, lengthen by between 0.12 and 0.33 Å.", "At a charge of 0 the defect can capture an electron from the conduction-band bottom, which frees 5.08 eV. The atoms then move, by 4.1 amu^½ Å in mass-weighted distance, and give 1.33 eV to phonons, so the emission peaks at 3.75 eV. Of that relaxation, 0.43 eV is the correction for the cell's size, mostly for the ions' polarisation beyond it. The motion and its forces are only those within the cell. By the forces that set off that motion, the phonons' mean energy is 86 meV, and so the Huang–Rhys factor is 15. That makes the band 0.80 eV wide at half its height in the cold, and 0.83 eV at 300 K. The two states' parabolas cross 2.6 eV up, which is the classical barrier to capture without light. Any error in HSE06's gap passes into these energies. Stiff modes rule the phonons' mean energy, and far softer ones the atoms' motion, so that Huang–Rhys factor can't be trusted. The electron is taken from its band's edge, though by this method it first traps itself in this crystal, by 0.84 eV, which would lower the zero-phonon line by as much. In our tests in GaN, this method's emission peaks were 0.15 to 0.9 eV too low.", "At a charge of +1, r²SCAN's own state would be stable. It is left out, since this method can't put a further hole's energy on the same footing as the trapped first one's, so the defect may well turn positive.", "These further numbers aren't settled. A state at a charge of +1 isn't counted, since this method can't put a further, loosely held hole on the same footing as the trapped first one. If it is counted, then by r²SCAN's own states, at +1, 0 and −1, without the trapped one, (+1/0) lies 0.68 eV above the valence-band top.", "By this method a hole also traps itself in the perfect crystal, by 0.73 eV, so no more than the rest of its depth binds it to the defect.", "O₂ is taken as no richer than at 1000 K and 1 bar, and all else is at 0 K. With the Fermi level less than 3.61 eV below the conduction-band bottom its energy is below zero, so it would form until it had pushed the Fermi level back.", "Only the nearest neighbours are listed, so longer bonds may be left out. HSE06 often makes so wide a gap too narrow, by a few tenths of an eV or, in the widest, by over 2 eV, so levels may lie further from one edge or both than is given, and one just inside the true gap may be missed. The edges' error also passes into the formation energies of charged states, and of those with a shallow or localised carrier.", "The remaining notes are on the crystal's structure and ground state.", "The crystal's relaxation began in space group R3c with 20 atoms in the primitive cell, and ended within 0.03 Å of the higher symmetry of space group R-3c."]}, "run_times": {"this_property": ["Our DFT code, r²SCAN single point, 7 runs: from 16 s (20 atoms, 49 k-points) to 1.9 min (80 atoms, 1 k-point, spin-polarised) on 4 vCPUs (Intel Xeon), summing to 5.2 min.", "Our DFT code, HSE06 single point with band energies (20 atoms, 25 k-points, bands at 1 k-point): 49 s on 16 vCPUs (AMD EPYC).", "Our DFT code, r²SCAN single point with band energies, 2 runs (20 atoms, 100 k-points): 16 s (bands at 4 k-points) and 35 s (bands at 14 k-points) on 4 vCPUs.", "Our DFT code, r²SCAN DFPT Γ-point phonons, permittivity and Born charges with their ground state (20 atoms, 49 k-points, further k-points of its own for the field's response): 3.3 min on 4 vCPUs (Intel Xeon 6975P-C).", "pydefect, finite-size charge corrections, 14 runs: 2 to 4 s each on 4 vCPUs (AMD EPYC), summing to 36 s.", "Its runs, timed or not, include those on the perfect crystal, and any on an element, but not those behind its hull of competing phases."]}}